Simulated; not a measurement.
{"formula": "Y6RhPd2", "space_group": "P2_1/c", "property": "electric field gradients and quadrupole couplings", "method": {"name": "r²SCAN", "program": "our DFT code", "known_error": "In our tests on 74 crystals, 83 quadrupole couplings of various elements lay typically 10% from the measured ones, and within 25% four times in five, though small ones can be far off."}, "notes": ["The gradients are for atoms at rest. Vzz is the tensor's principal value of largest size. A coupling is the size of eQVzz/h, for the isotope's tabulated quadrupole moment Q (Stone, IAEA, INDC(NDS)-0833, 2021). A site's number counts its element's sites in the structure's order.", "The gradient at Pd is what is left of large parts that cancel. In our repeats of gradients over 0.3 × 10²¹ V/m² that passed our other checks, our DFT code's and VASP's sizes differed by over a quarter at 3 of 36 sites of Pd and 12 of 55 of Pt."], "caution": "Some of these results are doubtful; see the notes after them.", "structure": {"cell": {"a": 6.567, "b": 7.272, "c": 11.955, "beta": 121.83}, "sites": [["Y", "4e", 0.0981, 0.0416, 0.2505], ["Y", "4e", 0.2474, 0.6762, 0.0708], ["Y", "4e", 0.4054, 0.1823, 0.0689], ["Rh", "2a", 0, 0, 0], ["Pd", "4e", 0.3149, 0.1135, 0.759]], "relaxed_in": "r²SCAN", "starting_structure": "a calculated one from the Alexandria database"}, "values": {"sites": {"Y1": {"Vzz_1e21_V_per_m2": 4.83, "asymmetry": 0.06}, "Y2": {"Vzz_1e21_V_per_m2": -2.99, "asymmetry": 0.95}, "Y3": {"Vzz_1e21_V_per_m2": 1.11, "asymmetry": 0.45}, "Rh": {"Vzz_1e21_V_per_m2": 2.07, "asymmetry": 0.85}, "Pd": {"Vzz_1e21_V_per_m2": -9.54, "asymmetry": 0.65, "Vzz_axis": "at 81° to its shortest bond (to Y)", "isotope": "105Pd", "quadrupole_coupling_size_MHz": 152, "highest_NQR_line_MHz": 42.7}}}, "ground_state": {"method": "r²SCAN", "program": "our DFT code", "energy_above_hull_meV_per_atom": 55, "magnetic_order": "none", "kind_of_order_is_decided_in_this_method": false}, "notes_on_the_results": {"notes": ["By Löwdin's projections, Pd's d orbitals hold 9.31 electrons, and dxy + dx²−y² − (dxz + dyz)/2 − dz² is −0.02, with z along the axis of Vzz. These counts move charge from anions to cations, so they compare only between sites with like neighbours, and to about 0.03 electron. A positive imbalance makes Vzz more positive, but uneven p orbitals, which aren't counted, often outweigh it.", "At Y1, Y2, Y3 and Rh, a coarser mesh of k-points may change the gradient by up to a quarter, or by 0.04 × 10²¹ V/m² where it is small.", "Where the asymmetry is near 1, Vzz's sign and axis say little."]}, "run_times": {"this_property": ["Our DFT code, r²SCAN single point with electric field gradients, 2 runs (18 atoms): 14 s (200 k-points) and 50 s (400 k-points) on 16 vCPUs.", "Our DFT code, r²SCAN single point (18 atoms, 200 k-points): 19 s on 16 vCPUs (AMD EPYC).", "Together these used 22 vCPU-minutes."]}}